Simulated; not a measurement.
{"formula": "Sr3BiN", "space_group": "Pm-3m", "property": "orbital make-up of the electronic states", "method": {"name": "r²SCAN+rVV10, with Löwdin's projections of the states", "program": "our DFT code", "known_error": "In our tests on 61 crystals, our DFT code and VASP agreed within 0.05 eV on a centre and 1 point on a share nine times in ten, but another choice of orbitals often changes a share by 10 to 60% of itself, and typically moves a centre by 0.1 eV, or by 0.3 for an early metal's d and 0.7 for a metal's p."}, "notes": ["Our DFT code projects the states on free atoms' orbitals, made orthogonal by Löwdin's method, and our own script averages over energy, so counts and shares are approximate.", "A shell's centre is the mean energy of the middle 80% of its filled states, over all its element's atoms, and its marks are the means around their 10% and 90% points. Its count includes its share of the bonds, so a formally empty shell has one too.", "What a shell has below the lowest energy that is counted, as in the 2s bands of N, O and F, is left out, so its count can be short.", "Energies are from the valence-band top, and states are counted down to −12 eV, or −17 for Bi 6s. A shell may have gaps between its marks, so its centre is a mean and needn't be a level. Weight in a distant band can pull a mark far out, and the centre too.", "The shares of the highest filled and the lowest empty state are means over any states that are degenerate with them. Those within 0.3 eV can differ, since a flatter band nearby can outweigh that state.", "The rest of the states lies in shells that aren't named, such as most elements' outer s, or in no orbital, as between the atoms. Most metals' empty p shells aren't projected on, so their neighbours' counts and shares take in part of that weight.", "The empty d shell of Sr is projected on for the shares, and not for the counts.", "The d shell of Sr is wide enough to take in part of the neighbours' states, so its weight in the filled states can be too high.", "These states are calculated without spin–orbit coupling, which would split Bi 6p, and could mix or swap the make-up of the band edges.", "The remaining notes are on the crystal's structure and ground state.", "The ground state's two gaps alone don't show whether spin–orbit coupling has inverted the bands.", "Without spin–orbit coupling, the gap in r²SCAN+rVV10 of a compound of Pb, Bi or Po can be far wider than the real one, as it is in PbTe and Bi₂Te₃.", "With spin–orbit coupling a gap in r²SCAN+rVV10 is usually too narrow, unless the bands are inverted, so it needn't be nearer the real one than the gap without."], "caution": "The crystal's structure or ground state is in some doubt; see the notes after the results.", "values": {"filled_shells": {"Bi 6s": {"electrons_per_atom": 1.8, "centre_eV": -10.32, "lower_mark_eV": -10.4, "upper_mark_eV": -10.3}, "Bi 6p": {"electrons_per_atom": 4.9, "centre_eV": -1.82, "lower_mark_eV": -2.7, "upper_mark_eV": -1.2}, "N 2p": {"electrons_per_atom": 4.9, "centre_eV": -1.23, "lower_mark_eV": -2.2, "upper_mark_eV": -0.6}}, "shares_within_0.3_eV_of_the_valence_band_top_percent": {"N 2p": 73, "Bi 6p": 13, "Sr 4d": 10, "the rest": 4}, "shares_within_0.3_eV_of_the_conduction_band_bottom_percent": {"Sr 4d": 86, "Bi 6p": 2, "Bi 6s": 1, "the rest": 10}, "shares_of_the_highest_filled_state_percent": {"N 2p": 73, "Bi 6p": 23, "the rest": 4}, "shares_of_the_lowest_empty_state_percent": {"Sr 4d": 91, "the rest": 9}}, "structure": {"cell": {"a": 5.199}, "sites": [["Sr", "3c", 0, 0.5, 0.5], ["Bi", "1a", 0, 0, 0], ["N", "1b", 0.5, 0.5, 0.5]], "relaxed_in": "r²SCAN+rVV10", "starting_structure": "a calculated one from the Materials Project"}, "ground_state": {"method": "r²SCAN+rVV10", "program": "our DFT code", "energy_above_hull_meV_per_atom": 0, "magnetic_order": "none"}, "notes_on_the_results": {"notes": ["The remaining notes are on the crystal's structure and ground state.", "Learned potentials relaxed some other structures of this formula and put them higher, and DFT didn't calculate them, so one may still be lower."]}, "run_times": {"this_property": ["Our DFT code, r²SCAN+rVV10 single point with density of states, 2 runs (5 atoms, 6×6×6 k-mesh, 11×11×11 k-mesh for the density of states): 9 s each on 4 vCPUs (AMD EPYC).", "Of these, the runs added for the analysis of the shells used 36 vCPU-seconds.", "Of these, the runs added for the analysis of the band edges used 36 vCPU-seconds."]}}